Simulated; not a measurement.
{"formula": "Nd2CuO4", "space_group": "I4/mmm", "property": "relaxed structure and formation energy", "method": {"name": "r²SCAN", "program": "our DFT code", "known_error": "On compounds of trivalent lanthanides with 4f in the core in our tests, it missed measured volumes by 1.5% and five formation enthalpies by 0.1 eV per atom on average. Its competing phases and elements may have used any of our builds. Put on one zero, their energies agreed within 0.13 meV per atom in nine of ten, but about one magnetic run in fifty ended in another state."}, "notes": ["A learned potential took the relaxation's first steps, and DFT finished it. No distortion of lower symmetry was looked for, except any that an order of spins or orbitals brings, so the crystal may be unstable against one.", "The hull is built from a list of measured and predicted phases of these elements, in the same method. Most of those were relaxed by a learned potential and then loosely by DFT, which in a few left the potential's cell as it was.", "A label such as O1 counts that element's sites, in the structure's order.", "The formation energy is relative to double hcp Nd, fcc Cu and O₂ molecules.", "Nd is calculated as trivalent, with its 4f electrons held in the core, so their moment and levels are left out. Its PAW file is pslibrary's, regenerated with an added f projector that was set by agreement with VASP.", "Holding 4f in the core leaves false steps in formation energy from one lanthanide to the next. In our tests against measurement, and relative to La₂O₃, the sesquioxides in plain r²SCAN are bound too weakly by 0.4 eV for each Pr, 0.25 for Nd and 0.1 for Sm, and too strongly by up to 0.1 for Tb to Er and 0.2 for Tm. Gd's and Lu's, with 4f in the valence, are 0.15 and 0.2 too weak on that scale. The steps are smaller in alloys. The energy above the hull mostly cancels these steps. A frozen 4f shell overstates the lanthanides' contraction. In our r²SCAN tests against measured cells, insulators' volumes were typically 2% too large with Pr or Nd and 1 to 2% too small with Dy to Tm, against 0.5% too large with Y, La or Lu.", "Its gap is called direct or indirect in the zone of the magnetic cell, which is twice as large as the crystal's primitive cell and folds its bands.", "r²SCAN can choose the wrong magnetic order, or give one to a crystal that really has none."], "caution": "Some of these results are doubtful; see the notes after them.", "structure": {"cell": {"a": 3.949, "c": 12.267}, "sites": [["Nd", "4e", 0, 0, 0.351], ["Cu", "2a", 0, 0, 0], ["O", "4c", 0, 0.5, 0], ["O", "4d", 0, 0.5, 0.25]], "relaxed_in": "r²SCAN", "before_relaxation": {"source": "a measured one from the Crystallography Open Database", "space_group": "I4/mmm", "cell": {"a": 3.949, "c": 12.187}, "sites": [["Nd", "4e", 0, 0, 0.3511], ["Cu", "2a", 0, 0, 0], ["O", "4c", 0, 0.5, 0], ["O", "4d", 0, 0.5, 0.25]]}}, "values": {"formation_energy_eV_per_atom": -2.826, "energy_above_hull_meV_per_atom": 0, "band_gap_eV": 0.26, "gap_is_direct": false, "least_direct_gap_eV": 0.82, "density_g_per_cm3": 7.22, "volume_Å3_per_atom": 13.66, "magnetic_order_without_4f_moments": "antiferromagnetic", "kind_of_order_is_decided_in_this_method": true, "net_moment_without_4f_moments_μB_per_formula_unit": 0.0, "dimensions_of_bonding": 3, "is_polar": false, "nearest_neighbours_Å": {"Cu–O": 1.97, "Nd–O": 2.33}, "neighbours": {"Nd": "8 O (4 at 2.33 and 4 at 2.69 Å) [NdO₈ cube]", "Cu": "4 O at 1.97 Å [CuO₄ square]", "O1": "2 Cu at 1.97 Å (180° apart) and 4 Nd at 2.69 Å", "O2": "4 Nd at 2.33 Å"}, "shortest_distances_of_other_pairs_Å": {"Nd–Cu": 3.34, "Nd–Nd": 3.65, "Cu–Cu": 3.95}, "lowest_mixture_of_other_formulas": [{"formula": "Nd4CuO7", "space_group": "C2/m", "share_of_atoms": 0.762, "formation_energy_eV_per_atom": -3.148, "structure_is_from": "Alexandria"}, {"formula": "NdCu2O4", "space_group": "C2/c", "share_of_atoms": 0.222, "formation_energy_eV_per_atom": -1.846, "structure_is_from": "the Materials Project"}, {"formula": "Cu", "share_of_atoms": 0.016}], "energy_above_that_mixture_meV_per_atom": -17}, "measured": ["Measured at 293 K: a = 3.949 Å and c = 12.187 Å (Makarova et al., Acta Crystallographica B, 1996; COD 2101454). The relaxed volume is 0.7% larger. In the measured cell, the relaxed fractional coordinates put every atom within 0.01 Å of its measured place.", "The measured magnetic order of its Cu atoms is antiferromagnetic, in a noncollinear pattern, at 5 K, by neutron diffraction, on a single crystal (Matsuura et al., arXiv:cond-mat/0308236, 2003).", "The measured ordered moment of its Cu atoms is 0.46 μB, at a low temperature, by neutron scattering (quoted by Tranquada, arXiv:cond-mat/0512115, 2005).", "The measured ordered moment of its Nd atoms is about 1.3 μB, at 0.4 K, by neutron scattering, on a single crystal (from a paper on the web site osti.gov). The calculation holds the 4f electrons of Nd in the core, and so leaves out their moments.", "The measured Néel temperature of its Cu atoms is 276 K, by neutron scattering (quoted by Tranquada, arXiv:cond-mat/0512115, 2005).", "The measured direction of the moments of its Cu atoms is along [100] and [010], in a noncollinear pattern (quoted by Armitage et al., arXiv:0906.2931, 2009).", "The measured mean linear thermal expansion is 12.6 × 10⁻⁶/K, from 298 to 1,173 K, by dilatometry, on a polycrystal (Kaluzhskikh et al., Journal of Solid State Chemistry, 2011).", "The measured linear thermal expansion is 14 × 10⁻⁶/K, along c, from 298 to 1,123 K, by x-ray diffraction, on a powder (Kaluzhskikh et al., Journal of Solid State Chemistry, 2011). Expansion usually quickens as a crystal warms, so a value that takes in higher temperatures tends to lie above the one at 300 K.", "The measured linear thermal expansion is 12.5 × 10⁻⁶/K, in the basal plane, from 298 to 1,123 K, by x-ray diffraction, on a powder (Kaluzhskikh et al., Journal of Solid State Chemistry, 2011). Expansion usually quickens as a crystal warms, so a value that takes in higher temperatures tends to lie above the one at 300 K.", "The measured static permittivity is 19.3, in the basal plane, at 300 K, by infrared reflectance, on a single crystal (Herr et al., Physical Review B, 1991).", "A real order can be non-collinear, or repeat over a longer distance than any of the few arrangements that are calculated.", "An ordered moment that is measured by neutrons includes the orbital part, and in an antiferromagnet is lowered by zero-point fluctuations of the spins, while a calculated one is the spin within a sphere.", "Measured: density 7.3 g/cm³ (tetragonal).", "Measured: volume 13.53 Å³/atom (diffraction)."], "notes_on_the_results": {"notes": ["Through its 8 O, Nd shares a face with 1 Nd, edges with 8 Nd and 4 Cu, and corners with 4 Nd. Through its 4 O, Cu shares edges with 8 Nd, and corners with 4 Cu (Cu–O–Cu 180°).", "Learned potentials relaxed some other structures of this formula and put them higher, and DFT didn't calculate them, so one may still be lower. Of those with another symmetry than this one, the nearest is in space group Cmce, and is estimated to lie about 50 meV per atom higher.", "The relaxed crystal is itself among the listed phases, one from the Materials Project, and the Materials Project or the COD lists a sample in its space group.", "Without a U, the gap in r²SCAN of a compound with moments on an open d shell can be several times too narrow."]}, "run_times": {"relaxation_and_ground_state": ["Our DFT code, r²SCAN single point, 8 runs: from 6 s (7 atoms, 100 k-points, spin-polarised) to 21 s (14 atoms, 144 k-points, spin-polarised, light settings) on 4 vCPUs, summing to 93 s.", "Our DFT code, r²SCAN single point, 2 runs (14 atoms, spin-polarised): 9 s (144 k-points, light settings) and 9 s (200 k-points) on 16 vCPUs (AMD EPYC).", "Our DFT code, r²SCAN relaxation, 2 runs (7 atoms, 400 k-points): 11 s (4 steps) and 12 s (6 steps) on 4 vCPUs (AMD EPYC).", "Our DFT code, r²SCAN relaxation, 2 runs (spin-polarised): 7 s (7 atoms, 400 k-points, 6 steps) and 15 s (14 atoms, 200 k-points, 4 steps) on 16 vCPUs (AMD EPYC).", "Our DFT code, r²SCAN single point with band energies, 3 runs (14 atoms, 200 k-points, spin-polarised): from 11 s (bands at 54 k-points) to 18 s (bands at 128 k-points) on 16 vCPUs (AMD EPYC), summing to 42 s.", "Together these used 30 vCPU-minutes."]}}